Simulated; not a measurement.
{"formula": "BaSr2Fe2O6", "space_group": "I4/mmm", "property": "refractive index and optical absorption", "method": {"name": "r²SCAN+U by independent particles, moved to HSE06's gap, without excitons, local fields, phonons or spin–orbit coupling", "program": "dft", "known_error": "We have no test on magnets, and in our tests on 54 other crystals with direct gaps over 1.2 eV, it missed the refractive index measured below the gap by 3% on average."}, "notes": ["In a magnet one shift for all transitions is crude, and those within an ion's own shell, which colour many such crystals, are missing.", "The onsets share the error of HSE06's gap. In our tests on 44 magnetic insulators of 3d metals, HSE06 missed the measured gap, mostly an edge of absorption, by 0.7 eV on average, and was usually too wide.", "The remaining notes are on the crystal's structure and ground state.", "In our tests on oxides, the gap in r²SCAN with a U missed measured ones by 0.5 eV on average, and was about as often too wide as too narrow.", "r²SCAN+U can choose the wrong magnetic order, or give one to a crystal that really has none."], "structure": {"cell": {"a": 3.929, "c": 20.738}, "sites": [["Ba", "2a", 0, 0, 0], ["Sr", "4e", 0, 0, 0.1823], ["Fe", "4e", 0, 0, 0.3912], ["O", "4e", 0, 0, 0.3008], ["O", "8g", 0, 0.5, 0.0915]], "relaxed_in": "r²SCAN+U (U = 2.5 eV on Fe)", "starting_structure": "a calculated one from the Open Quantum Materials Database"}, "values": {"refractive_index_at_long_wavelengths": 2.04, "electronic_permittivity": 4.16, "refractive_index_at_589_nm": 2.11, "refractive_index_at_589_nm_by_polarisation": {"across c": 2.13, "along c": 2.08}, "birefringence_at_long_wavelengths": 0.039, "birefringence_at_589_nm": 0.058, "abbe_number": 18, "onset_of_direct_absorption_at_1_per_μm_eV": 3.72, "onset_above_band_gap_eV": 0.84, "onset_of_direct_absorption_at_10_per_μm_eV": 4.0, "direct_absorption_at_589_nm_per_μm": 0, "efficiency_of_an_ideal_solar_cell_0.5_μm_thick_by_direct_absorption_percent": 0.7}, "ground_state": {"method": "r²SCAN+U", "program": "dft", "energy_above_hull_meV_per_atom": 29, "magnetic_order": "antiferromagnetic"}, "notes_on_the_results": {"notes": ["Every transition is moved up by 1.03 eV, which makes the least direct gap 3.13 eV, as in HSE06. The band gap in HSE06 is 2.88 eV, and without phonons nothing is absorbed between the two.", "The transition across r²SCAN+U's least direct gap is forbidden or nearly so: its Kane energy 2|p|²/m is under 0.01 eV. The first transition at that point whose mean Kane energy is 1 eV or more lies 1.35 eV higher.", "Direct absorption that is under 1 per μm, but can still matter in a thick piece, begins at the least direct gap of 3.13 eV.", "The polarisations' onsets lie close together: their spread, from where one reaches 1 per μm to where all do, is 0.07 eV.", "Up to 10 eV, the mean ε₂, smoothed by 0.1 eV, has peaks of 3.5 at 4.4 eV, 5.5 at 5.2 eV and 3.9 at 9.3 eV.", "Sunlight (AM1.5G) offers 2.5 mA/cm² above the band gap of 2.88 eV, of which a film 500 nm thick on a mirror, with no reflection at its front, absorbs 0.3 by direct transitions. With only the radiative loss of a perfect absorber with that gap, a film's efficiency would be 0.7%."]}, "run_times": {"this_property": ["HSE06 single point with band energies (22 atoms, 20 k-points, bands at 5 k-points, spin-polarised): 33 s on 16 vCPUs (AMD EPYC).", "r²SCAN+U single point with independent-particle optics (22 atoms, 128 k-points, 32-point k-mesh for the optics, 216 bands, k·p interpolation between the k-points, spin-polarised): 73 s on 16 vCPUs (AMD EPYC).", "r²SCAN+U single point with independent-particle optics (22 atoms, 128 k-points, 1 k-point for the optics, 82 empty bands, spin-polarised): 60 s on 16 vCPUs (AMD EPYC).", "Together these used 44 vCPU-minutes."]}}